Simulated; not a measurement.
{"formula": "MgSnSi4O10", "space_group": "P4/ncc", "property": "Mössbauer parameters", "of": {"nucleus": "119Sn"}, "method": {"name": "r²SCAN", "program": "dft", "known_error": "In our tests its isomer shifts missed 27 measured ones by 0.12 mm/s on average, and its splittings were typically a quarter off, and too large for tin(II)."}, "notes": ["The parameters are for atoms at rest. Velocities are for the γ ray of 23.87 keV. The splitting has the sign of eQVzz, for the excited level's tabulated quadrupole moment Q of −132 mb (Stone, IAEA, INDC(NDS)-0833, 2021).", "The isomer shift is against CaSnO₃ or SnO₂, from the density at the nucleus by a straight line that is fitted to the measured shifts of 27 sites. How well it ranks similar crystals hasn't been tested.", "Spin–orbit coupling is left out, which can move the gradients at and beside Sn. In our tests it moved some heavy elements' by next to nothing, and Bi's in Bi₂Se₃ by over half.", "The remaining notes are on the crystal's structure and ground state.", "The gap in r²SCAN is typically 20 to 30% too narrow, by our tests."], "values": {"sites": {"Sn": {"isomer_shift_mm_per_s": 3.67, "quadrupole_splitting_mm_per_s": -0.38, "Vzz_1e21_V_per_m2": 4.61, "asymmetry": 0, "Vzz_axis": "along c"}}}, "structure": {"origin_choice": 2, "cell": {"a": 7.45, "c": 14.754}, "sites": [["Mg", "4b", 0.75, 0.25, 0], ["Sn", "4c", 0.25, 0.25, 0.1219], ["Si", "16g", 0.0106, 0.6053, 0.1461], ["O", "8f", 0.5699, 0.4301, 0.25], ["O", "16g", 0.0095, 0.1813, 0.8702], ["O", "16g", 0.0359, 0.6593, 0.4247]], "relaxed_in": "r²SCAN", "starting_structure": "a calculated one from the Materials Project"}, "ground_state": {"method": "r²SCAN", "program": "dft", "energy_above_hull_meV_per_atom": 99, "magnetic_order": "none"}, "notes_on_the_results": {"notes": ["By Löwdin's projections, Sn's valence shell holds 1.80 s and 1.17 p electrons, of which the p orbital along the axis of Vzz holds 0.41 electrons, and the two across it 0.38 each on average. These counts move charge from anions to cations, so they compare only between sites with like neighbours, and to about 0.03 electron. In our tests an imbalance of under 0.2 electron followed the gradient poorly. In a few test crystals an s electron was worth about +3.6 mm/s of shift, and a p electron −0.4."]}, "run_times": {"this_property": ["r²SCAN single point with electric field gradients (64 atoms, 75 k-points): 20 s on 16 vCPUs (Intel Xeon).", "r²SCAN single point (64 atoms, 75 k-points): 43 s on 16 vCPUs (Intel Xeon).", "Together these used 17 vCPU-minutes."]}}